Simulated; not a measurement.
{"formula": "YSc(BO3)2", "space_group": "R-3", "property": "lattice thermal conductivity", "of": {"temperature_K": 300}, "method": {"name": "the phonons' Boltzmann equation with three-phonon, four-phonon and isotope scattering, and wave-like tunnelling between branches, on forces from r²SCAN", "program": "The DFT code, phono3py 4.13 and FourPhonon 1.3, with our own scripts for the force constants", "known_error": "In our test of r²SCAN near 300 K on 44 crystals that are bonded in three dimensions, it lay typically 13% above single crystals' measured values and 50% above polycrystals', and one in ten was off by a factor of 2."}, "notes": ["Y and Sc are ordered here on sites with like surroundings, over which a real sample may mix them at random. The conductivity is the ordered model's. Scattering by disorder is left out, so the disordered alloy's may be several times lower, above all where it mixes unlike masses.", "The conductivity is a mean over directions, for the perfect lattice as it is at 0 K, whether or not that survives to this temperature.", "The force constants were fitted to the forces in 142 randomly displaced supercells, with Born charges found by perturbation theory with r²SCAN.", "The strongest bonds set the cubic forces' share, which says little of a loosely held atom.", "The carriers' medians are weighted by the heat that each mode carries, and that of the free path needn't be the product of the other two. These medians follow whichever modes still carry the heat, so more scattering can raise them.", "Branches are counted from the lowest at each wavevector.", "The phonons' mesh has 1,089 wavevectors, and a listed mode's share of the heat is that of all its equivalent wavevectors together. The modes nearest Γ also stand for the longer waves that the mesh misses, so their shares, and those of the lowest frequencies, depend on the mesh.", "Tunnelling between branches is in the conductivity, and is left out of the shares of the heat and of the medians.", "Wavevectors q are in the reciprocal axes of the conventional cell.", "The remaining notes are on the crystal's structure and ground state.", "The gap in r²SCAN is typically 20 to 30% too narrow, by our tests."], "structure": {"cell": {"a": 4.869, "c": 15.94}, "sites": [["Y", "3a", 0, 0, 0], ["Sc", "3b", 0, 0, 0.5], ["B", "6c", 0, 0, 0.245], ["O", "18f", 0.0194, 0.292, 0.2463]], "relaxed_in": "r²SCAN", "starting_structure": "a calculated one from the Materials Project"}, "values": {"conductivity_W_per_m_K": 8.8, "conductivity_by_axis_W_per_m_K": {"a": 9.3, "b": 9.3, "c": 7.6}, "isotopically_pure_conductivity_W_per_m_K": 8.9, "conductivity_in_100_nm_grains_W_per_m_K": 5.9, "conductivity_by_axis_within_one_100_nm_grain_W_per_m_K": {"a": 6.5, "b": 6.5, "c": 4.6}, "frequency_below_which_heat_is_carried_in_100_nm_grains_cm-1": {"50%": 107, "90%": 250}, "percent_of_heat_by_the_lowest_three_branches_in_100_nm_grains": 65, "lattice_thermal_diffusivity_mm2_per_s": 3.6, "isochoric_heat_capacity_MJ_per_m3_K": 2.43, "heat_carriers": {"median_free_path_nm": 35, "median_speed_km_per_s": 3.9, "median_lifetime_ps": 8.0, "percent_of_heat_capacity_that_carries_half_the_heat": 0.98}, "frequency_below_which_heat_is_carried_cm-1": {"50%": 84, "90%": 217}, "percent_of_heat_by_frequency_cm-1": {"0 to 50": 22, "50 to 100": 38, "100 to 150": 18, "150 to 200": 9, "200 to 250": 6, "250 to 300": 3, "over 300": 4}, "percent_of_heat_by_branch": {"1": 24, "2": 27, "3": 25, "4": 5, "5": 3, "6": 5, "7 to 30": 11}, "modes_that_carry_the_most_heat": [{"branch": 3, "at": "q = (1/11, 0, 0)", "equivalent_wavevectors": 6, "frequency_cm-1": 64, "speed_km_per_s": 8.7, "lifetime_ps": 17, "percent_of_heat": 5.7}, {"branch": 2, "at": "q = (1/11, 0, 0)", "equivalent_wavevectors": 6, "frequency_cm-1": 35, "speed_km_per_s": 5.3, "lifetime_ps": 40, "percent_of_heat": 5.1}, {"branch": 3, "at": "q = (0, 0, 1/3)", "equivalent_wavevectors": 2, "frequency_cm-1": 48, "speed_km_per_s": 6.8, "lifetime_ps": 64, "percent_of_heat": 4.7}, {"branch": 1, "at": "q = (0, 1/11, 1/3)", "equivalent_wavevectors": 6, "frequency_cm-1": 41, "speed_km_per_s": 4.3, "lifetime_ps": 41, "percent_of_heat": 3.0}, {"branch": 2, "at": "q = (1/11, 0, 1/3)", "equivalent_wavevectors": 6, "frequency_cm-1": 39, "speed_km_per_s": 3.9, "lifetime_ps": 50, "percent_of_heat": 2.9}, {"branch": 1, "at": "q = (1/11, 0, 0)", "equivalent_wavevectors": 6, "frequency_cm-1": 29, "speed_km_per_s": 4.4, "lifetime_ps": 30, "percent_of_heat": 2.6}, {"branch": 3, "at": "q = (0, 1/11, 1/3)", "equivalent_wavevectors": 6, "frequency_cm-1": 74, "speed_km_per_s": 7.2, "lifetime_ps": 13, "percent_of_heat": 2.6}, {"branch": 3, "at": "q = (1/11, 0, 1/3)", "equivalent_wavevectors": 6, "frequency_cm-1": 84, "speed_km_per_s": 7.9, "lifetime_ps": 9.9, "percent_of_heat": 2.4}], "heat_capacity_weighted_anharmonic_linewidth_percent_of_frequency": 1.7, "cubic_forces_at_classical_thermal_displacements_percent_of_harmonic": 14, "four_phonon_percent_of_heat_carrying_phonons_scattering": 4, "tunnelling_percent_of_conductivity": 4}, "ground_state": {"method": "r²SCAN", "program": "dft", "energy_above_hull_meV_per_atom": 11, "magnetic_order": "none"}, "notes_on_the_results": {"notes": ["The conductivity would be 5% higher without four-phonon scattering, and unchanged in the relaxation-time approximation.", "Our own correction for the longest sound waves, which phono3py's mesh samples poorly, gives 14% of the conductivity.", "The grains' walls are taken to scatter every phonon. The conductivity in grains includes 0.34 W/(m K) of tunnelling, which was calculated again with the walls' scattering added to the modes' widths. The values by axis within one grain include tunnelling.", "Tunnelling isn't calculated again for the mean values without four-phonon scattering and with one isotope of each element, but is held at 0.35 W/(m K).", "By the fitted force constants, the lowest optical mode at Γ is 135 cm⁻¹, with 53% of its kinetic energy on O and 37% on Y; and the lowest mode of the waves that double the cell, at q = (0, 1/2, 1), is 62 cm⁻¹, moving the atoms mostly perpendicular to c, with 55% of its kinetic energy on Y, 25% on O and 17% on Sc. A mode can be low because its atoms are heavy, so these shares needn't show which atom is held most loosely.", "A separate calculation of its harmonic spectrum, by frozen waves, found no imaginary mode at its own wavevectors."]}, "run_times": {"this_property": ["Drawing of randomly displaced supercells: 2 s on 4 vCPUs (AMD EPYC).", "r²SCAN single point, 146 runs: from 4 s (30 atoms, 2×2×2 k-mesh) to 43 s (50 atoms, 6 k-points) on 4 vCPUs, summing to 32 min.", "r²SCAN DFPT permittivity and Born charges with their ground state (10 atoms, 98 k-points, further k-points of its own for the field's response): 10 s on 4 vCPUs (AMD EPYC 9R45).", "phono3py and FourPhonon, phonon Boltzmann transport with three-phonon scattering and randomly sampled four-phonon processes, after a fit of force constants to given forces (10 atoms, 1,089 three-phonon q-points): 6.6 min on 16 vCPUs (AMD EPYC).", "Together these used 3.9 vCPU-hours."]}}